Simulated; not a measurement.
{"material": "Pnma ZrPtGe(100) on Cmcm ScGe₂(010)", "family": "joints between two conductors", "design": {"substrate": "ScGe2", "film": "ZrPtGe", "fit": 1}, "method": "One abrupt interface between two stoichiometric slabs in vacuum, at 0 K, with the film strained to the substrate. Indices are on the axes of each space group's standard setting. Each crystal was relaxed beforehand in r²SCAN+rVV10 in VASP. The learned potential PET-MAD ranked its faces and endings, and with D3 chose the arrangement, and but for magnetic metals and some other magnets set the film's thinning and inner displacements and each slab's far face, which DFT holds as they are. r²SCAN+rVV10 in our DFT code (PAW, 480 eV, dipole correction) relaxed up to 6 Å on each side of the interface, and the same atoms of each slab alone, for up to three pairs of endings. The values are those of the pair with the highest work of separation less the cost of its two cuts, which is the potential's less what the bare slabs gain in DFT.", "check_against_measurements": {"summary": "The works were compared with published values for 30 pairs. The 6 pairs of solid elements, whose values rest on estimated surface energies, were 0.27 J/m² off (root mean square), but the 24 of a metal on a carbide, nitride or boride, mostly measured as liquid drops and then raised by 28% (the median by which the solid metals' calculated surface energies exceed their liquids' measured surface tensions), were 1.3 J/m² too high on average, and their differences hardly beat predicting none (1.15 against 1.26 J/m²). The work functions of 41 faces, nearly all of elements, were 0.31 eV off, and 0.11 eV too low on average. Works between other compounds, and the distance, are unchecked. About a fifth of the library was added after this comparison: most of its magnets, ordered alloys and semimetals, every crystal of over 24 atoms, and those with Pr, Nd or a noble gas.", "properties": {"work of separation": {"bar": "missed, with an error in a change of 1.18 J/m², against a bar of 0.45 and 1.44 for predicting no change", "least_change_taken_as_resolved": "1.45 J/m²"}, "contact potential": {"bar": "missed, with an error in a change of 0.41 eV, against a bar of 0.30 and 0.82 for predicting no change", "least_change_taken_as_resolved": "0.45 eV"}}}, "warnings": ["Nothing tests how far the two crystals would react in time, or whether this interface could be grown. Other faces, endings or oxygen contents can give very different values."], "caution": "Some of these results are doubtful; see the notes after them.", "substrate": {"formula": "ScGe2", "space_group": "Cmcm", "lattice_lengths_A": [3.868, 14.955, 3.777], "face": "(010)", "cells_in_the_ending": 1, "outer_planes_before_relaxing": "Ge₂, Sc at 2.2 Å, Ge at 2.9 Å", "on_the_relaxed_bare_face": "each element's outermost atom lies at a depth of 0.0 Å for Ge and 2.3 Å for Sc", "bare_work_function_eV": 5.14}, "film": {"formula": "ZrPtGe", "space_group": "Pnma", "lattice_lengths_A": [6.677, 3.977, 7.685], "face": "(100)", "cells_in_the_ending": 1, "outer_planes_before_relaxing": "Zr, Zr at 0.4 Å, Pt at 1.1 Å, Ge₂ at 1.9 Å", "on_the_relaxed_bare_face": "each element's outermost atom lies at a depth of 0.0 Å for Zr, 1.0 Å for Pt and 1.5 Å for Ge", "note": "The lattice lengths are the unstrained crystal's, and the bare levels the strained film's.", "bare_work_function_eV": 3.63}, "fit": "1 cell of ZrPtGe(100) on 2 of ScGe₂(010), with [010] along [100], in 29.2 Å² and 48 atoms; the film is strained by −1.7% and −2.8% in the plane and +2.4% along its normal", "values": {"work_of_separation_J_per_m2": 4.2, "shortest_distance_across_A": 2.48, "contact_potential_eV": -1.51}, "standard_errors": {}, "definitions": {"work_of_separation_J_per_m2": "The energy to part the interface into two relaxed slabs, with the film still strained.", "shortest_distance_across_A": "The shortest distance between an atom of the substrate and one of the film.", "contact_potential_eV": "The film's work function less the substrate's, on the bare faces that join."}, "search": ["the learned potential PET-MAD, with D3's dispersion, relaxed 48 placings of 6 pairs of endings, and has a work of separation of 4.11 J/m² for this one", "ScGe₂ ends, before relaxing and in one cell of its face, in Ge₂, Sc at 2.2 Å, Ge at 2.9 Å", "ZrPtGe ends, before relaxing and in one cell of its face, in Zr, Zr at 0.4 Å, Pt at 1.1 Å, Ge₂ at 1.9 Å"], "other_endings": ["in the same DFT with ZrPtGe ending in Zr, Pt at 0.8 Å, Ge₂ at 1.5 Å, Pt at 2.2 Å, which ranks 1.05 J/m² behind: contact potential −2.16 eV and work of separation 3.32 J/m², with a bare work function of 2.98 eV for ZrPtGe and Pt–Ge nearest across (its joined cell's furthest atom, of Ge, moved 0.82 Å)", "in the same DFT with ScGe₂ ending in Sc, Ge at 0.7 Å, Ge at 2.4 Å, which ranks 1.39 J/m² behind: contact potential +0.78 eV and work of separation 2.81 J/m², with a bare work function of 2.85 eV for ScGe₂ and Zr–Ge nearest across (its joined cell's furthest atom, of Ge, moved 1.29 Å; less sure, for a rearranged joined cell)"], "bonding": "shortest distance across 2.48 Å (Pt–Ge, the film's atom first); contacts within 1.17 times their covalent radii and 0.7 Å of both atoms' shortest: Pt–Ge 3.4 per nm² at 2.48 Å, Zr–Ge 34.2 per nm² at 2.67–3.27 Å", "structure": {"cell_A": [[0.0, 3.868, 0.0], [-7.555, 0.0, 0.0], [0.0, 0.0, 40.32]], "symbols": "Sc Ge Ge Sc Ge Ge Sc Ge Ge Sc Ge Ge Sc Ge Ge Sc Ge Ge Sc Ge Ge Sc Ge Ge Pt Ge Ge Pt Zr Zr Pt Ge Ge Pt Zr Zr Pt Ge Ge Pt Zr Zr Pt Ge Ge Pt Zr Zr", "substrate_atoms": 24, "positions_from_the_learned_potential_A": [[-0.95, 0.0, 6.68], [-2.84, 1.93, 6.9], [-0.95, 1.93, 8.73], [-2.84, 3.86, 9.47], [-2.83, 1.93, 11.62], [-0.94, 3.87, 11.66], [-0.94, 1.93, 13.84], [-2.83, 0.0, 14.53], [-0.95, 3.87, 16.21], [-2.87, 1.93, 17.07], [-3.1, 0.0, 19.16], [-0.68, 1.93, 18.82], [-4.73, 0.0, 6.68], [-6.62, 1.93, 6.9], [-4.72, 1.93, 8.73], [-6.61, 3.86, 9.47], [-6.61, 1.93, 11.62], [-4.72, 3.87, 11.66], [-4.72, 1.93, 13.84], [-6.61, 0.0, 14.53], [-4.71, 0.0, 16.21], [-6.54, 1.93, 16.8], [-7.25, 0.0, 20.02], [-4.86, 1.94, 19.38], [-6.8, 1.94, 33.56], [-0.82, 0.0, 33.64], [-4.26, 1.93, 33.35], [-3.01, 0.0, 32.37], [-5.84, 0.0, 31.81], [-1.12, 1.93, 31.46], [-3.99, 1.94, 30.56], [-2.55, 3.87, 29.86], [-6.37, 1.94, 29.83], [-0.19, 0.0, 29.12], [-4.86, 0.0, 28.35], [-2.12, 1.94, 27.96], [-6.8, 1.94, 27.18], [-0.64, 0.0, 26.48], [-4.42, 1.94, 26.42], [-3.02, 0.0, 25.71], [-5.91, 0.0, 24.93], [-1.08, 1.93, 24.57], [-3.95, 1.94, 23.78], [-2.57, 0.0, 23.08], [-6.33, 1.94, 22.96], [-0.21, 0.0, 22.44], [-4.85, 0.0, 21.49], [-2.13, 1.94, 21.06]], "relaxed_positions_A": [[-0.95, 0.0, 6.68], [-2.84, 1.93, 6.9], [-0.95, 1.93, 8.73], [-2.84, 3.86, 9.47], [-2.83, 1.93, 11.62], [-0.94, 3.87, 11.66], [-0.94, 1.93, 13.84], [-2.83, 0.0, 14.53], [-0.95, 3.87, 16.21], [-2.88, 1.93, 17.1], [-3.14, 0.0, 19.21], [-0.65, 1.94, 18.84], [-4.73, 0.0, 6.68], [-6.62, 1.93, 6.9], [-4.72, 1.93, 8.73], [-6.61, 3.86, 9.47], [-6.61, 1.93, 11.62], [-4.72, 3.87, 11.66], [-4.72, 1.93, 13.84], [-6.61, 0.0, 14.53], [-4.7, 0.0, 16.21], [-6.55, 1.93, 16.81], [-7.3, 0.0, 20.11], [-4.87, 1.94, 19.45], [-6.8, 1.93, 33.63], [-0.82, 0.0, 33.71], [-4.26, 1.93, 33.42], [-3.0, -0.0, 32.44], [-5.83, 0.0, 31.87], [-1.11, 1.93, 31.53], [-3.98, 1.94, 30.63], [-2.55, 3.87, 29.93], [-6.36, 1.94, 29.9], [-0.19, 0.0, 29.18], [-4.85, 0.0, 28.42], [-2.11, 1.93, 28.03], [-6.79, 1.94, 27.25], [-0.65, 0.0, 26.57], [-4.41, 1.94, 26.5], [-3.03, 0.0, 25.75], [-5.89, 0.0, 25.02], [-1.09, 1.94, 24.65], [-3.95, 1.94, 23.78], [-2.58, 0.0, 23.1], [-6.34, 1.94, 23.07], [-0.2, 0.0, 22.54], [-4.88, 0.0, 21.54], [-2.05, 1.94, 21.11]], "largest_force_eV_per_A": 0.025}, "notes_on_the_results": {"warnings": ["The joined cell has rearranged, moving an atom of Ge in ScGe₂ by 1.2 Å, and another search could end elsewhere."]}, "run_times": ["structure search with the learned potential PET-MAD and D3 (48 atoms): 96 s on 16 vCPUs (AMD EPYC).", "r²SCAN+rVV10 relaxation of a slab in our DFT code, 7 runs (24 to 48 atoms): 25 to 127 s each on 16 vCPUs (AMD EPYC, Intel Xeon).", "r²SCAN+rVV10 single point of a slab in our DFT code, 7 runs (24 to 48 atoms): 31 to 177 s each on 16 vCPUs (Intel Xeon)."]}